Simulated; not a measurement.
{"reaction": "SiF4(OH2) → SiF4 + H2O", "what": "Loss of OH2 from aquatetrafluorosilicon as a neutral molecule, in the gas", "ligands": {"OH2": "aqua"}, "about": "Each species is calculated as one uncharged molecule in vacuum, in its lowest form found, whatever its form in a real solid, liquid or vapour. Molecules are chosen to fill series, and some have never been made.", "series": ["Loss of OH2 from MF4(OH2) as a neutral molecule, in the gas", "Loss of L from SiF4L as a neutral molecule, in the gas"], "method": {"program": "The DFT code, in Gaussian basis sets, with all electrons and scalar relativity (X2C).", "structures": "Shapes, conformers and spins were searched with the learned potential OrbMol-v2. The lowest few of each spin were then relaxed in PBE0-D3(BJ), which also gave the harmonic vibrations. That used x2c-TZVPPall on C and H, and the energies' basis on other atoms.", "energies": "Single points on those structures, each with a search for lower electronic states, in x2c-TZVPPall (quadruple zeta from K on) with added diffuse functions, and with no counterpoise correction. Open shells are unrestricted, and so is a singlet where that lowers it. Each species has the spin that is lowest in ωB97M-V, which is the main method. ωB97M(2) is a double hybrid.", "CCSD(T)": "On restricted Hartree–Fock orbitals, in x2c-TZVPPall, plus MP2's change on going to x2c-QZVPPall with added diffuse functions. Hf to Hg instead have cc-pwCVTZ-PP and cc-pwCVQZ-PP, with core potentials. The valence is correlated, with any shells just under it, and the rest is frozen. It isn't extrapolated to a complete basis.", "thermal_terms": "An ideal gas at 1 bar, of rigid rotors with PBE0-D3(BJ)'s unscaled harmonic vibrations. The entropy of modes under about 100 cm⁻¹ is damped by Grimme's formula. Only one conformer counts, so entropies and free energies of floppy molecules are rough. All the methods share these terms, and the spin–orbit shift.", "charges_and_bond_orders": "Intrinsic charges and spin populations come from the DFT code's own form of intrinsic atomic orbitals, and bond orders are Wiberg–Mayer indices in similar orbitals.", "spin_orbit_coupling": "Only degenerate radicals' first-order lowering is counted, from their PBE0 orbitals, or for a free atom from the DFT code's built-in PBE atom."}, "check_against_measurements": "This reaction counts as unchecked, as the check had too few cases like it. On 25 measured binding enthalpies of neutral ligands (mostly CO on transition metals, and amines and ethers on group 13), ωB97M-V is off by a mean of 13 kJ/mol (12%), and misses the marks that were set beforehand.", "check_of_the_search": "Of 139 random reactions that were searched again, with 2.5 times the effort and other random starts, 0 of 263 species and 2 of 32 saddles came out over 4 kJ/mol lower. The largest fall in a barrier was 41 kJ/mol (13%). The reaction enthalpies moved by a mean of 0.1 kJ/mol (0.04%). That leaves out 1 whose repeat hadn't ended.", "products_less_reactants": {"enthalpy_at_298_K_kJ_per_mol": {"ωB97M-V": 13.0, "PBE0-D3(BJ)": 10.8, "r²SCAN-D4": 14.3, "ωB97M(2)": 11.1, "CCSD(T)": 9.9}, "agreement": "The 5 values agree on its sign. They span 4 kJ/mol, or 34% of ωB97M-V's.", "its_parts_kJ_per_mol": {"ωB97M-V electronic energy": 18.5, "spin–orbit shift": 0.0, "PBE0-D3(BJ) zero-point energy": -5.1, "heating to 298 K": -0.4}, "PBE0-D3(BJ)_entropy_at_298_K_J_per_mol_K": 92, "ωB97M-V_Gibbs_energy_at_1_bar_kJ_per_mol": {"298 K": -14, "500 K": -35, "700 K": -54}, "D3(BJ)_dispersion's_part_of_PBE0's_value_kJ_per_mol": 3.9}, "the_broken_bond_in_PBE0-D3(BJ)": {"ligand": "OH2", "binds": "not bonded to the centre", "distances_Å": {"Si–O": 2.833}, "bond_order": 0.06, "ligand's_intrinsic_charge_e": 0.04, "ligand's_Bader_charge_e": 0.02, "electronic_energy_to_part_the_unrelaxed_fragments_kJ_per_mol": 21, "their_relaxation_afterwards_kJ_per_mol": {"the rest": -5, "the ligand": 0}}, "ceilings_on_the_rate": {"method": "A rough ceiling, as no path was searched: the equilibrium constant, times the rate at which the two products would rejoin if every collision of hard spheres 5 Å across did so, and at most kT/h. A barrier to rejoining, a change of spin or the need to line up makes the real rate lower, perhaps by powers of ten. It's the forward rate alone, in the high-pressure limit, so a small molecule at a reactor's pressure can be far slower, and a surface far faster. The rates aren't checked against measurements, and an error of 10 kJ/mol changes one 8-fold at 300 °C. The methods share their entropies, whose error can be tenfold too, and isn't in the spread.", "200 °C": "In every method it's at the cap that kT/h sets, 10^13.0 per s, so the energies don't limit it.", "300 °C": "In every method it's at the cap that kT/h sets, 10^13.1 per s, so the energies don't limit it.", "400 °C": "In every method it's at the cap that kT/h sets, 10^13.1 per s, so the energies don't limit it."}, "species": [{"species": "SiF4(OH2)", "name": "aquatetrafluorosilicon", "formula": "H2F4OSi", "spin": "singlet", "starts_relaxed": {"by the learned potential": 40, "by DFT, until clearly higher": 4}, "in_PBE0-D3(BJ)": {"bonds_to_the_centre": [{"ligand": "F", "count": 4, "distances_Å": {"Si–F": 1.565}, "bond_order": 0.69, "relaxed_force_constant_N_per_m": 594, "ligand's_intrinsic_charge_e": -0.55}, {"ligand": "OH2", "count": 1, "binds": "not bonded to the centre", "distances_Å": {"Si–O": 2.833}, "bond_order": 0.06, "ligand's_intrinsic_charge_e": 0.04}], "angles_degrees": {"F–Si–F": [106, 107, 112]}, "centre's_charge_e": {"intrinsic": 2.14, "Bader": 3.35}, "dipole_moment_D": 2.55, "highest_filled_level_eV": -9.69, "orbital_gap_eV": 9.03, "zero_point_energy_kJ_per_mol": 94.8, "entropy_at_298_K_J_per_mol_K": 381, "strongest_harmonic_infrared_bands_[cm⁻¹,km/mol]": [[230, 175], [385, 103], [982, 265], [1020, 225], [1034, 225]], "atoms_Å": "Si 0.000 0.000 0.000; F -0.345 -0.249 -1.506; F 0.923 1.270 0.039; F -1.271 0.352 0.843; F 0.816 -1.175 0.622; O -1.719 -2.250 -0.101; H -1.986 -2.422 -1.006; H -2.531 -2.067 0.374"}}, {"species": "SiF4", "name": "silicon tetrafluoride", "formula": "F4Si", "spin": "singlet", "starts_relaxed": {"by the learned potential": 16, "by DFT, until clearly higher": 3}, "in_PBE0-D3(BJ)": {"bonds_to_the_centre": [{"ligand": "F", "count": 4, "distances_Å": {"Si–F": 1.561}, "bond_order": 0.7, "relaxed_force_constant_N_per_m": 631, "ligand's_intrinsic_charge_e": -0.54}], "angles_degrees": {"F–Si–F": [109]}, "centre's_charge_e": {"intrinsic": 2.17, "Bader": 3.35}, "dipole_moment_D": 0.0, "highest_filled_level_eV": -12.8, "orbital_gap_eV": 12.28, "zero_point_energy_kJ_per_mol": 33.0, "entropy_at_298_K_J_per_mol_K": 284, "strongest_harmonic_infrared_bands_[cm⁻¹,km/mol]": [[379, 132], [1026, 688]], "atoms_Å": "Si 0.000 0.000 0.000; F -0.203 -1.107 -1.082; F -1.383 0.619 0.378; F 0.654 -0.628 1.271; F 0.932 1.117 -0.567"}}, {"species": "H2O", "name": "water", "formula": "H2O", "smiles": "O", "spin": "singlet"}], "notes_on_the_results": {"remarks": ["In the lowest form found, OH2 is only loosely held, over 1.3 times the sum of the covalent radii from the centre."]}, "run_times": ["search over shapes, conformers and spins, with the learned potential OrbMol-v2, 3 runs (3 to 8 atoms): 13 to 66 s each on 4 vCPUs (AMD EPYC).", "PBE0-D3(BJ) relaxations and vibrations, in the DFT code, 3 runs (3 to 8 atoms): 7 to 169 s each on 4 vCPUs (AMD EPYC).", "single points in four functionals, with PBE0's charges and bond orders, in the DFT code, 3 runs (3 to 8 atoms): 13 to 46 s each on 4 vCPUs (AMD EPYC).", "CCSD(T) in a triple-zeta basis, and MP2 in a quadruple-zeta one, in the DFT code, 2 runs (5 to 8 atoms): 8 to 44 s each on 8 vCPUs (AMD EPYC).", "CCSD(T) in a triple-zeta basis, and MP2 in a quadruple-zeta one, in the DFT code (3 atoms): 3 s on 4 vCPUs (AMD EPYC).", "PBE0-D3(BJ) single points of the two unrelaxed fragments, in the DFT code (5 atoms): 5 s on 4 vCPUs (AMD EPYC)."]}